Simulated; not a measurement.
{"material": "amorphous Zn₀.₆Y₀.₄O₁.₂ on AlGaAs₂", "family": "amorphous insulators on silicon, germanium and other cubic channels", "design": {"channel": "AlGaAs2", "host": "Zn", "guest": "Y", "share": 0.4, "nitrogen": 0}, "what": "one periodic stack of amorphous Zn₀.₆Y₀.₄O₁.₂ and AlGaAs₂(001), with two interfaces", "formula": "Al24Ga24Y28Zn42As40O96", "method": "A stack is periodic, with two abrupt interfaces on AlGaAs₂(001), and has no native oxide, interlayer, hydrogen or fixed charge. Both of the channel's faces end in Al and Ga. The insulator has just enough extra anions to take the electrons of the faces' cut bonds. The channel is an unstrained, ordered cell of eight atoms, and not a random alloy. The insulator was melted and quenched between the faces by the learned potential PET-MAD, with every mass set to 25 u, under restraints that keep the channel whole, its back bonds free of anions, the anions apart and the film unpolarised. Then r²SCAN relaxed it for up to about eight steps at one k-point, with the channel's inner planes held, and lined up the two sides by the potentials at their atoms. The insulator's edges are medians over 6 cells of the glass alone, which PET-MAD quenched and r²SCAN relaxed. They are from PBE0 with 1/ε∞ of exact exchange, in one snapshot of PET-MAD's zero-point and 300 K vibrations. The channel's edges are HSE06's at r²SCAN's lattice, with the valence edge raised as spin–orbit coupling raises r²SCAN's. The code is our DFT code, but for the channel's lattice and spin–orbit shift and the glass's ε∞, which are VASP's.", "check_against_measurements": {"summary": "This method failed its check, against internal photoemission from one group on 12 channels and photoemission from seven groups on silicon. Between channels, a change in the insulator's conduction edge over the channel's valence edge was 0.68 eV off (root mean square), where 0.5 was allowed and predicting no change gives 0.70. A change of insulator was 0.69 eV off for electrons, against 0.64, and 0.87 for holes, against 0.92. Without silica, both were about twice as far off as predicting no change. Against internal photoemission, the conduction edges of insulators other than silica lay 0.5 eV too low on silicon, on average, and 0.5 eV too high on germanium. Barriers for holes were 0.7 eV too high on average, and Al₂O₃'s and HfO₂'s on silicon 0.9 to 2.3 eV too high. Nine of the alloy channels weren't compared, SiGe among them. The channel's gap, which the barrier for electrons subtracts, is unchecked, as are the density, the permittivity and the bonds.", "properties": {}}, "caveats": ["The potential feels no long-range field, and it sets where the ions near the interface end up, and so the interface's dipole. Melting eight pairs again in r²SCAN moved their mean barriers by up to 0.7 eV, and the standard errors leave that out.", "A stack has a gap if r²SCAN gives it over 0.3 eV at its one k-point. The others are averaged in, and the mean is unsound if they are the majority.", "By our own rule, a cell is partly crystallised if its cations' strongest Bragg peak is over half a perfect crystal's. Glassy ones have 0.15 to 0.4 of it, and some lie between.", "The hybrid's gaps of these glasses can miss those of real films by about 2 eV either way. Silica's is 9.9 eV against a measured 8.9 (Afanas'ev and Stesmans, 2000)."], "this_stack": {"electron_barrier_ev": -0.314, "hole_barrier_ev": 2.771, "r2scan_gap_at_one_k_point_ev": 1.151}, "mean_of_all_stacks": {"electron_barrier_ev": -0.25, "hole_barrier_ev": 2.708, "percent_with_a_gap": 100.0}, "partly_crystallised": false, "strongest_bragg_peak_of_the_cations": 0.149, "mean_atom_of_the_channel_faces": {"bonds_to_insulator_anions": 2.0, "bonds_to_insulator_cations": 0.062, "bonds_along_the_face": 0.0, "share_with_under_four_bonds": 0.0}, "largest_force_left_ev_angstrom": 0.103, "quench_ps": 14.1, "structure_from_learned_potential": {"lattice_angstrom": [[11.347, 0.0, 0.0], [0.0, 11.347, 0.0], [0.0, 0.0, 34.214]], "sites_fractional": [["Al", 0.9751, 0.9864, 0.4212], ["Ga", 0.2547, 0.2625, 0.4205], ["Al", 0.9814, 0.4827, 0.4122], ["Ga", 0.2623, 0.7743, 0.4147], ["Al", 0.4879, 0.9798, 0.4231], ["Ga", 0.7801, 0.2716, 0.4079], ["Al", 0.4498, 0.4825, 0.4252], ["Ga", 0.7637, 0.7764, 0.4077], ["As", 0.1258, 0.3717, 0.3734], ["As", 0.3763, 0.1236, 0.3807], ["As", 0.1209, 0.8864, 0.3766], ["As", 0.3697, 0.6229, 0.3757], ["As", 0.6178, 0.3875, 0.379], ["As", 0.885, 0.1229, 0.3713], ["As", 0.6181, 0.8871, 0.3715], ["As", 0.8787, 0.6289, 0.3726], ["Al", 0.0039, 0.2499, 0.3309], ["Ga", 0.2518, 0.0059, 0.3342], ["Al", 0.0054, 0.754, 0.3324], ["Ga", 0.2493, 0.4997, 0.3322], ["Al", 0.5021, 0.252, 0.3357], ["Ga", 0.7511, 0.0044, 0.3312], ["Al", 0.4989, 0.7488, 0.3328], ["Ga", 0.7452, 0.5019, 0.3333], ["As", 0.1246, 0.125, 0.2902], ["As", 0.3754, 0.375, 0.2902], ["As", 0.1246, 0.625, 0.2902], ["As", 0.3754, 0.875, 0.2902], ["As", 0.6246, 0.125, 0.2902], ["As", 0.8754, 0.375, 0.2902], ["As", 0.6246, 0.625, 0.2902], ["As", 0.8754, 0.875, 0.2902], ["Al", 0.0, 0.0, 0.2487], ["Ga", 0.25, 0.25, 0.2487], ["Al", 0.0, 0.5, 0.2487], ["Ga", 0.25, 0.75, 0.2487], ["Al", 0.5, 0.0, 0.2487], ["Ga", 0.75, 0.25, 0.2487], ["Al", 0.5, 0.5, 0.2487], ["Ga", 0.75, 0.75, 0.2487], ["As", 0.1246, 0.375, 0.2073], ["As", 0.3754, 0.125, 0.2073], ["As", 0.1246, 0.875, 0.2073], ["As", 0.3754, 0.625, 0.2073], ["As", 0.6246, 0.375, 0.2073], ["As", 0.8754, 0.125, 0.2073], ["As", 0.6246, 0.875, 0.2073], ["As", 0.8754, 0.625, 0.2073], ["Al", 0.0, 0.25, 0.1658], ["Ga", 0.25, 0.0, 0.1658], ["Al", 0.0, 0.75, 0.1658], ["Ga", 0.25, 0.5, 0.1658], ["Al", 0.5, 0.25, 0.1658], ["Ga", 0.75, 0.0, 0.1658], ["Al", 0.5, 0.75, 0.1658], ["Ga", 0.75, 0.5, 0.1658], ["As", 0.1246, 0.125, 0.1244], ["As", 0.3754, 0.375, 0.1244], ["As", 0.1246, 0.625, 0.1244], ["As", 0.3754, 0.875, 0.1244], ["As", 0.6246, 0.125, 0.1244], ["As", 0.8754, 0.375, 0.1244], ["As", 0.6246, 0.625, 0.1244], ["As", 0.8754, 0.875, 0.1244], ["Al", 0.9966, 0.9986, 0.0792], ["Ga", 0.2472, 0.2531, 0.085], ["Al", 0.9978, 0.5062, 0.0803], ["Ga", 0.251, 0.7467, 0.082], ["Al", 0.5062, 0.9904, 0.0831], ["Ga", 0.7585, 0.2453, 0.0835], ["Al", 0.4991, 0.5036, 0.0851], ["Ga", 0.7499, 0.756, 0.0794], ["As", 0.1282, 0.3759, 0.0411], ["As", 0.3824, 0.1266, 0.0487], ["As", 0.1266, 0.8659, 0.0384], ["As", 0.3821, 0.6239, 0.0415], ["As", 0.6381, 0.3858, 0.0486], ["As", 0.8742, 0.1337, 0.0353], ["As", 0.6235, 0.8836, 0.0331], ["As", 0.8782, 0.6391, 0.0353], ["Al", 0.0358, 0.236, 0.9959], ["Ga", 0.2444, 0.0232, 0.0089], ["Al", 0.0025, 0.7608, 0.9868], ["Ga", 0.2906, 0.4609, 0.0038], ["Al", 0.5097, 0.2629, 0.0133], ["Ga", 0.7093, 0.0589, 0.9931], ["Al", 0.5231, 0.7219, 0.9962], ["Ga", 0.7346, 0.5132, 0.0012], ["O", 0.5602, 0.0155, 0.4662], ["Y", 0.1453, 0.8064, 0.7837], ["Zn", 0.2439, 0.4366, 0.8903], ["O", 0.9835, 0.542, 0.7702], ["O", 0.4752, 0.0583, 0.9028], ["Zn", 0.1064, 0.9793, 0.6973], ["Y", 0.1177, 0.9845, 0.6057], ["O", 0.7157, 0.1305, 0.5272], ["O", 0.7388, 0.8561, 0.5135], ["O", 0.338, 0.8526, 0.7754], ["O", 0.0322, 0.6438, 0.9547], ["O", 0.5909, 0.1945, 0.7071], ["O", 0.2289, 0.9679, 0.5285], ["Y", 0.6852, 0.3214, 0.4985], ["Y", 0.7277, 0.7, 0.8697], ["Zn", 0.0702, 0.0383, 0.8465], ["Y", 0.602, 0.0115, 0.7244], ["Zn", 0.6299, 0.7814, 0.6802], ["Zn", 0.6899, 0.6995, 0.6061], ["Zn", 0.7566, 0.6693, 0.4951], ["Y", 0.8585, 0.9047, 0.8104], ["O", 0.478, 0.6301, 0.7961], ["O", 0.5437, 0.3951, 0.6405], ["Zn", 0.6304, 0.3411, 0.7342], ["O", 0.5066, 0.9999, 0.5596], ["O", 0.1921, 0.2303, 0.4732], ["Y", 0.3102, 0.0554, 0.7649], ["Zn", 0.1148, 0.0684, 0.5028], ["O", 0.7473, 0.0398, 0.9406], ["Zn", 0.2213, 0.3234, 0.7123], ["O", 0.2076, 0.1123, 0.8232], ["O", 0.1985, 0.7633, 0.464], ["O", 0.8417, 0.6265, 0.6047], ["O", 0.1247, 0.6159, 0.6325], ["Y", 0.9501, 0.4775, 0.9241], ["Zn", 0.8865, 0.9808, 0.9167], ["Zn", 0.8544, 0.8185, 0.5532], ["O", 0.8937, 0.3701, 0.4325], ["O", 0.21, 0.3811, 0.8253], ["O", 0.7618, 0.3667, 0.6941], ["O", 0.0397, 0.0663, 0.9028], ["Zn", 0.3405, 0.2996, 0.4994], ["O", 0.0549, 0.8631, 0.8352], ["Zn", 0.1317, 0.2474, 0.7922], ["O", 0.1256, 0.1162, 0.9868], ["Y", 0.1898, 0.5076, 0.5813], ["Zn", 0.4022, 0.9417, 0.6557], ["Y", 0.8404, 0.2491, 0.8339], ["O", 0.5635, 0.6443, 0.5725], ["O", 0.3616, 0.5001, 0.6116], ["O", 0.911, 0.682, 0.5226], ["O", 0.9542, 0.8027, 0.7591], ["Zn", 0.5679, 0.1978, 0.7975], ["Zn", 0.071, 0.242, 0.6538], ["O", 0.4583, 0.3035, 0.8244], ["Y", 0.8512, 0.183, 0.5674], ["Zn", 0.4696, 0.6338, 0.8527], ["Zn", 0.5395, 0.5274, 0.6087], ["O", 0.9887, 0.8743, 0.9518], ["Y", 0.0209, 0.759, 0.8908], ["O", 0.3019, 0.0046, 0.9567], ["O", 0.462, 0.7838, 0.5107], ["O", 0.7786, 0.4354, 0.9552], ["O", 0.2744, 0.3467, 0.5512], ["Zn", 0.1335, 0.5513, 0.7484], ["O", 0.0473, 0.4757, 0.5352], ["Zn", 0.5994, 0.0165, 0.6096], ["O", 0.6085, 0.5995, 0.9816], ["O", 0.5651, 0.8005, 0.7358], ["Y", 0.4833, 0.5291, 0.9329], ["O", 0.7492, 0.5607, 0.742], ["Y", 0.0228, 0.3456, 0.4855], ["O", 0.2672, 0.4896, 0.7272], ["Y", 0.0494, 0.4879, 0.8308], ["O", 0.0919, 0.3598, 0.6161], ["Zn", 0.3066, 0.8482, 0.4981], ["Zn", 0.4367, 0.1796, 0.6816], ["O", 0.0546, 0.0834, 0.657], ["O", 0.697, 0.2445, 0.8807], ["O", 0.1949, 0.6191, 0.7969], ["O", 0.5052, 0.4578, 0.7371], ["Zn", 0.8822, 0.6595, 0.7445], ["Y", 0.897, 0.3951, 0.7389], ["O", 0.7677, 0.9829, 0.7562], ["O", 0.2093, 0.8033, 0.9114], ["O", 0.87, 0.318, 0.5206], ["O", 0.5712, 0.933, 0.6634], ["Zn", 0.3912, 0.7834, 0.7277], ["Y", 0.3885, 0.2919, 0.6062], ["O", 0.2912, 0.518, 0.9524], ["O", 0.4749, 0.5693, 0.4657], ["O", 0.8147, 0.835, 0.6735], ["Y", 0.683, 0.2646, 0.6451], ["O", 0.7228, 0.2008, 0.4516], ["O", 0.0595, 0.516, 0.4545], ["Zn", 0.8581, 0.8934, 0.7222], ["O", 0.1019, 0.8502, 0.6616], ["Zn", 0.6809, 0.3141, 0.9347], ["Zn", 0.5905, 0.8552, 0.5424], ["Y", 0.3575, 0.4673, 0.7882], ["Zn", 0.5408, 0.1055, 0.5164], ["O", 0.3947, 0.3372, 0.9895], ["O", 0.4991, 0.2713, 0.5178], ["O", 0.0162, 0.3159, 0.9534], ["O", 0.7122, 0.5113, 0.5151], ["O", 0.5129, 0.1587, 0.628], ["O", 0.7898, 0.3422, 0.597], ["Zn", 0.1513, 0.2435, 0.5711], ["O", 0.5939, 0.1793, 0.9794], ["Zn", 0.0493, 0.4813, 0.6599], ["O", 0.6943, 0.8635, 0.593], ["Y", 0.4367, 0.6028, 0.5273], ["Y", 0.3859, 0.1921, 0.9381], ["O", 0.847, 0.8519, 0.8805], ["O", 0.3308, 0.309, 0.6697], ["Zn", 0.5175, 0.7391, 0.4561], ["O", 0.9276, 0.5768, 0.6884], ["Zn", 0.7527, 0.5363, 0.6807], ["O", 0.2702, 0.2453, 0.7581], ["Y", 0.9596, 0.7245, 0.6428], ["O", 0.2501, 0.6318, 0.5368], ["O", 0.4559, 0.7425, 0.951], ["O", 0.039, 0.1264, 0.5565], ["Zn", 0.8164, 0.9414, 0.6271], ["Zn", 0.3069, 0.2395, 0.845], ["O", 0.2614, 0.1356, 0.599], ["O", 0.9518, 0.8781, 0.5953], ["Y", 0.0883, 0.6435, 0.4995], ["O", 0.3848, 0.0278, 0.7052], ["O", 0.2474, 0.2643, 0.9], ["Zn", 0.2367, 0.7478, 0.6473], ["O", 0.0534, 0.3503, 0.6998], ["O", 0.3874, 0.5064, 0.8738], ["O", 0.3644, 0.3662, 0.443], ["O", 0.3589, 0.6993, 0.6829], ["Y", 0.4098, 0.5018, 0.6799], ["O", 0.14, 0.9769, 0.7493], ["O", 0.5132, 0.3388, 0.9213], ["Zn", 0.1303, 0.9816, 0.942], ["Zn", 0.5973, 0.5994, 0.7581], ["Zn", 0.203, 0.6477, 0.9341], ["O", 0.2975, 0.8937, 0.6164], ["O", 0.1189, 0.5526, 0.889], ["O", 0.7644, 0.0984, 0.6206], ["O", 0.68, 0.7099, 0.4476], ["O", 0.708, 0.2873, 0.7848], ["O", 0.8975, 0.6079, 0.8728], ["O", 0.9863, 0.0562, 0.4668], ["O", 0.3992, 0.8559, 0.4344], ["Y", 0.8576, 0.4933, 0.5574], ["Y", 0.7577, 0.0172, 0.4751], ["Zn", 0.551, 0.379, 0.866], ["O", 0.9675, 0.3497, 0.8733], ["Zn", 0.6338, 0.1005, 0.9037], ["Zn", 0.3437, 0.0079, 0.57], ["O", 0.709, 0.7804, 0.8142], ["O", 0.612, 0.5455, 0.8804], ["O", 0.9782, 0.3133, 0.7913], ["O", 0.4984, 0.7963, 0.8642], ["Y", 0.5259, 0.8373, 0.8013], ["O", 0.8552, 0.8937, 0.4311], ["Y", 0.3916, 0.8773, 0.913], ["O", 0.905, 0.0764, 0.8326], ["O", 0.5125, 0.0418, 0.7843], ["O", 0.6242, 0.6262, 0.6589], ["Zn", 0.0684, 0.2367, 0.9054]]}, "structure_after_r2scan": {"lattice_angstrom": [[11.347, 0.0, 0.0], [0.0, 11.347, 0.0], [0.0, 0.0, 34.214]], "sites_fractional": [["Al", 0.9711, 0.9768, 0.4212], ["Ga", 0.2553, 0.2614, 0.4172], ["Al", 0.9804, 0.4748, 0.4106], ["Ga", 0.2583, 0.771, 0.4154], ["Al", 0.4822, 0.9733, 0.4221], ["Ga", 0.7756, 0.2658, 0.4089], ["Al", 0.4537, 0.4758, 0.4247], ["Ga", 0.7564, 0.7677, 0.4081], ["As", 0.1268, 0.3706, 0.3714], ["As", 0.3747, 0.1196, 0.3794], ["As", 0.1195, 0.8827, 0.3764], ["As", 0.3666, 0.6187, 0.3765], ["As", 0.618, 0.3838, 0.3787], ["As", 0.8828, 0.119, 0.3723], ["As", 0.6169, 0.8834, 0.3713], ["As", 0.8764, 0.6252, 0.373], ["Al", 0.0014, 0.2468, 0.331], ["Ga", 0.2497, 0.0031, 0.3337], ["Al", 0.0031, 0.7516, 0.3326], ["Ga", 0.2492, 0.4997, 0.3315], ["Al", 0.5009, 0.2496, 0.3354], ["Ga", 0.7501, 0.0019, 0.3313], ["Al", 0.4956, 0.7455, 0.3333], ["Ga", 0.7442, 0.4995, 0.3331], ["As", 0.1246, 0.125, 0.2902], ["As", 0.3754, 0.375, 0.2902], ["As", 0.1246, 0.625, 0.2902], ["As", 0.3754, 0.875, 0.2902], ["As", 0.6246, 0.125, 0.2902], ["As", 0.8754, 0.375, 0.2902], ["As", 0.6246, 0.625, 0.2902], ["As", 0.8754, 0.875, 0.2902], ["Al", 0.0, 0.0, 0.2487], ["Ga", 0.25, 0.25, 0.2487], ["Al", 0.0, 0.5, 0.2487], ["Ga", 0.25, 0.75, 0.2487], ["Al", 0.5, 0.0, 0.2487], ["Ga", 0.75, 0.25, 0.2487], ["Al", 0.5, 0.5, 0.2487], ["Ga", 0.75, 0.75, 0.2487], ["As", 0.1246, 0.375, 0.2073], ["As", 0.3754, 0.125, 0.2073], ["As", 0.1246, 0.875, 0.2073], ["As", 0.3754, 0.625, 0.2073], ["As", 0.6246, 0.375, 0.2073], ["As", 0.8754, 0.125, 0.2073], ["As", 0.6246, 0.875, 0.2073], ["As", 0.8754, 0.625, 0.2073], ["Al", 0.0, 0.25, 0.1658], ["Ga", 0.25, 0.0, 0.1658], ["Al", 0.0, 0.75, 0.1658], ["Ga", 0.25, 0.5, 0.1658], ["Al", 0.5, 0.25, 0.1658], ["Ga", 0.75, 0.0, 0.1658], ["Al", 0.5, 0.75, 0.1658], ["Ga", 0.75, 0.5, 0.1658], ["As", 0.1246, 0.125, 0.1244], ["As", 0.3754, 0.375, 0.1244], ["As", 0.1246, 0.625, 0.1244], ["As", 0.3754, 0.875, 0.1244], ["As", 0.6246, 0.125, 0.1244], ["As", 0.8754, 0.375, 0.1244], ["As", 0.6246, 0.625, 0.1244], ["As", 0.8754, 0.875, 0.1244], ["Al", 0.9962, 0.9983, 0.0788], ["Ga", 0.2458, 0.2538, 0.0853], ["Al", 0.9989, 0.5048, 0.0799], ["Ga", 0.2511, 0.7465, 0.0822], ["Al", 0.5034, 0.9927, 0.0828], ["Ga", 0.7593, 0.2443, 0.0835], ["Al", 0.501, 0.5017, 0.0842], ["Ga", 0.7491, 0.7545, 0.0797], ["As", 0.1271, 0.3717, 0.0397], ["As", 0.3789, 0.1304, 0.0478], ["As", 0.1274, 0.8649, 0.0375], ["As", 0.38, 0.6211, 0.0407], ["As", 0.6401, 0.3825, 0.0468], ["As", 0.871, 0.1306, 0.0345], ["As", 0.6197, 0.8787, 0.0339], ["As", 0.8786, 0.6374, 0.0346], ["Al", 0.032, 0.231, 0.9947], ["Ga", 0.2441, 0.0235, 0.0077], ["Al", 0.0044, 0.7572, 0.9864], ["Ga", 0.291, 0.4571, 0.003], ["Al", 0.5105, 0.2597, 0.0113], ["Ga", 0.7025, 0.0496, 0.9939], ["Al", 0.5211, 0.718, 0.9958], ["Ga", 0.7366, 0.5107, 0.9994], ["O", 0.5529, 0.0106, 0.4656], ["Y", 0.1464, 0.7957, 0.7821], ["Zn", 0.243, 0.4341, 0.8961], ["O", 0.9885, 0.5358, 0.7686], ["O", 0.4783, 0.0532, 0.9013], ["Zn", 0.1022, 0.9653, 0.6955], ["Y", 0.119, 0.9598, 0.6042], ["O", 0.7088, 0.1169, 0.528], ["O", 0.7298, 0.8489, 0.5131], ["O", 0.3393, 0.8418, 0.7733], ["O", 0.0365, 0.6409, 0.9539], ["O", 0.5838, 0.1907, 0.7044], ["O", 0.2057, 0.9304, 0.5372], ["Y", 0.6794, 0.3037, 0.5021], ["Y", 0.727, 0.6972, 0.8709], ["Zn", 0.0736, 0.0296, 0.8445], ["Y", 0.5957, 0.0091, 0.7227], ["Zn", 0.6281, 0.7688, 0.6803], ["Zn", 0.6971, 0.6896, 0.6076], ["Zn", 0.7439, 0.6519, 0.4952], ["Y", 0.8605, 0.8957, 0.8095], ["O", 0.4805, 0.6238, 0.7965], ["O", 0.5404, 0.3897, 0.6357], ["Zn", 0.6335, 0.3304, 0.7346], ["O", 0.5055, 0.9783, 0.5608], ["O", 0.1888, 0.2324, 0.4671], ["Y", 0.3074, 0.0449, 0.7625], ["Zn", 0.0896, 0.0192, 0.509], ["O", 0.7439, 0.0177, 0.9427], ["Zn", 0.2239, 0.3132, 0.7052], ["O", 0.208, 0.107, 0.8203], ["O", 0.185, 0.7602, 0.4636], ["O", 0.8386, 0.5972, 0.609], ["O", 0.1313, 0.5958, 0.6288], ["Y", 0.9566, 0.476, 0.9227], ["Zn", 0.8854, 0.9761, 0.9173], ["Zn", 0.8454, 0.8115, 0.5525], ["O", 0.8952, 0.3607, 0.431], ["O", 0.2098, 0.3735, 0.8185], ["O", 0.76, 0.3588, 0.6927], ["O", 0.0385, 0.0598, 0.9005], ["Zn", 0.3341, 0.2855, 0.4961], ["O", 0.0573, 0.853, 0.8337], ["Zn", 0.1292, 0.2397, 0.7869], ["O", 0.1215, 0.1106, 0.9851], ["Y", 0.1881, 0.4893, 0.5753], ["Zn", 0.401, 0.9274, 0.6561], ["Y", 0.8437, 0.239, 0.831], ["O", 0.5735, 0.648, 0.57], ["O", 0.3833, 0.4801, 0.5848], ["O", 0.8955, 0.6686, 0.5235], ["O", 0.9528, 0.7957, 0.7581], ["Zn", 0.5615, 0.1896, 0.7982], ["Zn", 0.0607, 0.2238, 0.6505], ["O", 0.4516, 0.3005, 0.8216], ["Y", 0.8473, 0.1674, 0.5674], ["Zn", 0.4645, 0.6334, 0.854], ["Zn", 0.5474, 0.5209, 0.6038], ["O", 0.9901, 0.8684, 0.9502], ["Y", 0.0204, 0.7566, 0.8903], ["O", 0.3014, 0.0046, 0.9552], ["O", 0.4511, 0.7714, 0.5115], ["O", 0.7813, 0.4425, 0.9514], ["O", 0.2504, 0.3221, 0.5458], ["Zn", 0.1364, 0.5405, 0.7447], ["O", 0.0415, 0.4716, 0.533], ["Zn", 0.6034, 0.0023, 0.6096], ["O", 0.6097, 0.5979, 0.9808], ["O", 0.5648, 0.7837, 0.7352], ["Y", 0.4842, 0.5179, 0.9358], ["O", 0.7509, 0.555, 0.7399], ["Y", 0.0234, 0.3355, 0.4837], ["O", 0.2706, 0.4752, 0.7244], ["Y", 0.0541, 0.4786, 0.8289], ["O", 0.0764, 0.3422, 0.6116], ["Zn", 0.2837, 0.8032, 0.5082], ["Zn", 0.4305, 0.1748, 0.6754], ["O", 0.05, 0.0644, 0.6543], ["O", 0.722, 0.2191, 0.8816], ["O", 0.204, 0.6106, 0.7919], ["O", 0.5102, 0.4525, 0.7366], ["Zn", 0.8822, 0.6517, 0.7455], ["Y", 0.9038, 0.3907, 0.7346], ["O", 0.7596, 0.9717, 0.7548], ["O", 0.2098, 0.8022, 0.9101], ["O", 0.8712, 0.3019, 0.5204], ["O", 0.5712, 0.9204, 0.6631], ["Zn", 0.3918, 0.7608, 0.7278], ["Y", 0.4005, 0.2753, 0.5931], ["O", 0.2873, 0.514, 0.9508], ["O", 0.4709, 0.5592, 0.4666], ["O", 0.8179, 0.8172, 0.6728], ["Y", 0.679, 0.256, 0.644], ["O", 0.7186, 0.1954, 0.4529], ["O", 0.0553, 0.5088, 0.4534], ["Zn", 0.8509, 0.8821, 0.7215], ["O", 0.1041, 0.8292, 0.6619], ["Zn", 0.6971, 0.3291, 0.9226], ["Zn", 0.5849, 0.8308, 0.5438], ["Y", 0.3574, 0.4677, 0.7859], ["Zn", 0.5344, 0.0854, 0.5177], ["O", 0.4071, 0.3463, 0.985], ["O", 0.4844, 0.2515, 0.525], ["O", 0.016, 0.3106, 0.9517], ["O", 0.7048, 0.4925, 0.5159], ["O", 0.5167, 0.1495, 0.6242], ["O", 0.7753, 0.3268, 0.5932], ["Zn", 0.1447, 0.2168, 0.5711], ["O", 0.5803, 0.1598, 0.9792], ["Zn", 0.0499, 0.4637, 0.6555], ["O", 0.703, 0.8525, 0.5936], ["Y", 0.435, 0.5871, 0.5288], ["Y", 0.393, 0.1847, 0.9366], ["O", 0.8481, 0.8513, 0.8785], ["O", 0.3331, 0.3107, 0.662], ["Zn", 0.5074, 0.7321, 0.4568], ["O", 0.9347, 0.5591, 0.6877], ["Zn", 0.7571, 0.5286, 0.6781], ["O", 0.2558, 0.2239, 0.7499], ["Y", 0.963, 0.7061, 0.6425], ["O", 0.2407, 0.6314, 0.5337], ["O", 0.4538, 0.7352, 0.9502], ["O", 0.0305, 0.0976, 0.5591], ["Zn", 0.8243, 0.9303, 0.628], ["Zn", 0.2978, 0.239, 0.8434], ["O", 0.2665, 0.1182, 0.5963], ["O", 0.9531, 0.8548, 0.5949], ["Y", 0.0722, 0.6375, 0.4977], ["O", 0.3851, 0.0253, 0.7023], ["O", 0.249, 0.2614, 0.8989], ["Zn", 0.2389, 0.7281, 0.6471], ["O", 0.0528, 0.3348, 0.6951], ["O", 0.3827, 0.5015, 0.8737], ["O", 0.3741, 0.3532, 0.4411], ["O", 0.364, 0.68, 0.6816], ["Y", 0.4253, 0.4863, 0.6805], ["O", 0.1407, 0.9603, 0.747], ["O", 0.5241, 0.3313, 0.9168], ["Zn", 0.1288, 0.9793, 0.9414], ["Zn", 0.6012, 0.5987, 0.7577], ["Zn", 0.2059, 0.6495, 0.9337], ["O", 0.3002, 0.8721, 0.6168], ["O", 0.1207, 0.5496, 0.8866], ["O", 0.7674, 0.0867, 0.6223], ["O", 0.6717, 0.7008, 0.448], ["O", 0.7023, 0.2744, 0.7849], ["O", 0.8954, 0.6065, 0.8738], ["O", 0.9815, 0.0378, 0.4687], ["O", 0.3987, 0.8463, 0.4316], ["Y", 0.8544, 0.4776, 0.557], ["Y", 0.7491, 0.0055, 0.4742], ["Zn", 0.5233, 0.3913, 0.863], ["O", 0.9715, 0.3454, 0.8707], ["Zn", 0.6377, 0.0935, 0.9069], ["Zn", 0.3437, 0.9829, 0.5705], ["O", 0.7085, 0.7721, 0.8144], ["O", 0.6058, 0.5462, 0.8812], ["O", 0.9759, 0.3074, 0.7876], ["O", 0.4932, 0.7967, 0.8629], ["Y", 0.5268, 0.832, 0.8006], ["O", 0.8493, 0.8861, 0.4304], ["Y", 0.3922, 0.8742, 0.9131], ["O", 0.9137, 0.0691, 0.8264], ["O", 0.5082, 0.0347, 0.7826], ["O", 0.6216, 0.6143, 0.6582], ["Zn", 0.0667, 0.23, 0.904]]}, "definitions": "The barrier for holes is the channel's valence edge less the insulator's, and that for electrons is the insulator's conduction edge less the channel's. By our own rule, the glass's valence edge passes over one filled level for every 20 anions, which in oxides usually puts it 0.2 to 0.7 eV under the highest, and with nitrogen can put it further. Its conduction edge passes over up to as many empty levels that are spread over fewer than ten atoms.", "run_times": ["r²SCAN and HSE06 on the channel's crystal in our DFT code (8 atoms): 41 s on 16 vCPUs (AMD EPYC).", "melt, quench and vibrations of the glass with PET-MAD, 6 runs (121 atoms): 2,053 to 3,051 s each on 4 vCPUs (AMD EPYC).", "r²SCAN relaxation of the glass in our DFT code, 6 runs (121 atoms): 161 to 612 s each on 16 vCPUs (AMD EPYC).", "levels of the glass in our DFT code, once with HSE06 and twice with dielectric-dependent PBE0, 6 runs (121 atoms): 383 to 697 s each on 16 vCPUs (AMD EPYC, Intel Xeon).", "melt and quench of the insulator on the channel with PET-MAD, 10 runs (254 atoms): 945 to 2,934 s each on 16 vCPUs (AMD EPYC, Intel Xeon).", "r²SCAN relaxation of the stack in our DFT code, 10 runs (254 atoms): 302 to 843 s each on 16 vCPUs (Intel Xeon)."]}